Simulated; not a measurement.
{"property": "adsorption energy", "adsorbate": "CF3", "adsorbate_name": "trifluoromethyl radical", "adsorbate_formula": "CF3", "surface": "bare CoSi₂(111), ending in a Si–Co–Si trilayer", "series": ["Adsorption of CFx on bare CoSi₂(111), ending in a Si–Co–Si trilayer, changing the number of F", "Adsorption of CF3 on bare silicides and aluminides, changing the compound"], "definition": "The energy of the slab with one adsorbate, less those of the relaxed clean slab and the free adsorbate, so that a negative one means binding. It has no zero-point, thermal or spin–orbit term.", "method": "Plane-wave PAW DFT, with a dipole correction and Gaussian smearing of 0.2 eV, extrapolated to none. r²SCAN+rVV10 relaxed the slabs at a cutoff of 570 eV with a shifted 3×3 mesh. rev-vdW-DF2 and vdW-DF2 each relaxed the lowest structure and its references again, with no search of its own (so a looser form may be lower in it) and with the slab scaled to its own lattice, at 510 eV (570 for vdW-DF2). The free adsorbate is in a box, at Γ with 0.01 eV of smearing. The DFT code's cutoffs are the middle of a smooth edge, and its single points have its search for lower electronic states. The slab's runs have no spin, and that with the adsorbate was tested for a magnetic state.", "slab": "The slab was cut from the bulk crystal, with 3 Si–Co–Si trilayers. The lowest is held at the bulk's places. Its cell has 54 Si and 27 Co, and one adsorbate on one side, which is 0.91 per nm².", "search": "The learned potential PET-MAD with D3 and another learned potential proposed poses from 208 starts and 48 further moves. DFT took a few steps in 13 trials, and went on to relax 6. The search was for the whole molecule, and didn't look for its reactions, whose products may lie much lower. Starts were put in contact, so a barrier may lie between the gas and a structure here.", "known_errors": "This sort of face wasn't checked against measurements. On others r²SCAN+rVV10 mostly bound small adsorbates too strongly, with mean errors of 23% for atoms, radicals and CO on bare metals, 31% for other molecules there and 41% on bare conducting compounds. Against the RPA on its own structures, on Cu, Ru, Mo and TiN, r²SCAN+rVV10 bound molecules more strongly by 0.42 eV on average (44%, in 38 cases), and atoms and radicals by 0.45 eV (12%, in 17). rev-vdW-DF2 did so by 21% and 13%. In 70 random cases, two searches that were at least as thorough as this one differed by over 0.05 eV in five (by up to 1.2 eV, or about 50%), and in a sixth only one of them found a minimum with the molecule whole. So a lower structure is missed in a few per cent or more. In 25 cases, 1.3 to 2 times the area moved the energy by 0.02 eV on average (1%), and 0.19 at most. On ten metallic faces two more held layers moved CO's and O's energies by 0.06 eV on average (2%), and by 0.13 at most.", "adsorption_energy_eV": {"r²SCAN+rVV10": -2.2, "rev-vdW-DF2": -2.19, "vdW-DF2": -2.04}, "agreement": "The 3 functionals agree on the sign. They span 0.16 eV, or 7% of r²SCAN+rVV10's value.", "lower_product_from_another_start": {"about": "So in r²SCAN+rVV10 the whole adsorbate is at best metastable. The barrier to this wasn't calculated and may be high, and other products may lie lower.", "binding": "It is split into CF2 (bonded to the surface's Co and Si) and F (bonded to the surface's Si). Within the adsorbate 1 C–F bond opened.", "energy_from_the_same_zero_eV": {"r²SCAN+rVV10": -3.33, "rev-vdW-DF2": -3.25, "vdW-DF2": -3.05}}, "in_r²SCAN+rVV10": {"geometry": {"about": "A bond here is a distance within 0.4 Å of the sum of two covalent radii, or 0.3 Å with H.", "binding": "Its C is bonded to 1 Si of the surface.", "bonds_to_the_surface": {"adsorbate C (which had bonds to 3 F) to surface Si": {"ang": [1.97], "bond_index_ICOBI": [0.76]}}, "height_of_its_lowest_C_over_the_outermost_Si_ang": 1.93, "its_most_changed_bonds_free_and_adsorbed_ang": {"C–F": [[1.32, 1.351], [1.32, 1.351], [1.32, 1.351]]}, "angles_free_and_adsorbed_deg": {"at its bonded C": [[111.2, 111.2, 111.2], [106.7, 106.7, 106.7]]}, "largest_move_in_the_slab_but_for_H_ang": {"Co": 0.13}, "shortest_distance_to_its_periodic_images_ang": 9.09}, "parts_of_the_energy_eV": {"straining_the_slab": 0.12, "straining_the_adsorbate": 0.19, "joining_the_two_in_those_shapes": -2.51}, "rVV10's_term_within_the_whole_eV": -0.21, "bader_charges_e": {"net_on_the_adsorbate's_atoms": -0.74, "at_its_closest_bonds_before_and_after": {"adsorbate C (which had bonds to 3 F)": [1.99, 1.29], "surface Si": [0.41, 0.95]}}, "dipole_of_the_free_adsorbate_debye": 0.27, "work_function_clean_and_covered_eV": [5.33, 5.61], "moments_muB": {"free_adsorbate": 1.0, "clean_slab": 0.0, "slab_with_the_adsorbate": 0.0, "of_which_on_the_adsorbate_by_hirshfeld": 0.0}, "vibrations": {"about": "Harmonic and unscaled. The slab is fixed but for atoms bonded to the adsorbate (unless 6.5 or more times as heavy as their partner), so some modes are partly the slab's. The zero-point change is with all of it fixed. The adsorbed list has only modes with over 12% of their kinetic energy on the adsorbate. Modes against the surface are rough, and those under 100 cm⁻¹ aren't listed.", "free_per_cm": [1230, 1227, 1079, 700, 505, 505], "adsorbed_per_cm": [1102, 1059, 1059, 725, 516, 516, 436, 329, 328, 210, 210, 127], "change_of_zero_point_energy_on_adsorption_eV": 0.03}, "other_relaxed_structures": [{"binding": "Its C is bonded to 1 Co of the surface.", "closest_bonds": ["adsorbate C (which had bonds to 3 F) to surface Co, 2.01 Å"], "energy_from_the_same_zero_eV": -1.86}], "structure": {"about": "In Å, from the slab's nearest atom, with z along the outward normal.", "cell_ang": [[11.259, 0.0, 0.0], [-5.629, 9.75, 0.0], [0.0, 0.0, 25.0]], "adsorbate": ["C -0.01 0.00 1.96", "F 1.07 -0.63 2.48", "F 0.00 1.26 2.47", "F -1.10 -0.61 2.47"], "nearest_atoms_of_the_slab": ["Si 0.00 0.00 0.00", "Co -1.90 1.09 -0.72", "Co 0.00 -2.19 -0.71", "Co 1.90 1.10 -0.71", "Si -3.75 0.01 0.03", "Si 1.88 3.25 0.03", "Si -1.89 3.25 0.03", "Si 1.87 -3.25 0.03", "Si -1.87 -3.26 0.03", "Si 3.75 0.01 0.03"]}}, "as_the_other_functionals_relaxed_it": {"rev-vdW-DF2": {"lattice_longer_by_percent": 0.8, "bond_from_its_C_to_Si_ang": 1.98}, "vdW-DF2": {"lattice_longer_by_percent": 3.1, "bond_from_its_C_to_Si_ang": 1.99}}, "orbital_levels_from_the_vacuum_eV": {"about": "An empty level within 1.2 eV of the vacuum is left out.", "r²SCAN+rVV10": {"free_adsorbate": {"highest_filled": -6.77, "lowest_empty": -2.92}}}, "runs_below": "They are those on the slab with its adsorbate, and any that ran out of memory. The references' had like inputs, and are left out with their warnings. The first steps were stopped after six on purpose, which the DFT code can call a failure.", "run_times": ["relaxations with a learned potential, and not DFT (85 atoms): 24 s on one shared H100.", "search for poses with the learned potential PET-MAD-S 1.6.0 and D3 (85 atoms): 1,053 s on 16 vCPUs (AMD EPYC).", "run in the DFT code that needed more memory: 1,222 s on 8 vCPUs (Intel Xeon).", "r²SCAN+rVV10 first steps from several poses in the DFT code (85 atoms): 1,309 s on 16 vCPUs (Intel Xeon).", "r²SCAN+rVV10 first steps from several poses in the DFT code, 3 runs (85 atoms): 409 to 978 s each on 8 vCPUs (AMD EPYC).", "r²SCAN+rVV10 relaxation, 3 runs (85 atoms): 137 to 962 s each on 8 vCPUs (AMD EPYC, Intel Xeon).", "r²SCAN+rVV10 forces at displaced structures, for vibrations, in the DFT code (85 atoms): 5,982 s on 8 vCPUs (Intel Xeon).", "r²SCAN+rVV10 single point (85 atoms): 932 s on 16 vCPUs (Intel Xeon).", "r²SCAN+rVV10 single point, 2 runs (85 atoms): 282 to 483 s each on 8 vCPUs (AMD EPYC, Intel Xeon).", "rev-vdW-DF2 relaxation, 2 runs (85 atoms): 125 to 405 s each on 8 vCPUs (AMD EPYC, Intel Xeon).", "rev-vdW-DF2 single point, 2 runs (85 atoms): 124 to 170 s each on 8 vCPUs (Intel Xeon).", "vdW-DF2 relaxation, 2 runs (85 atoms): 191 to 239 s each on 8 vCPUs (AMD EPYC).", "vdW-DF2 single point, 2 runs (85 atoms): 55 to 96 s each on 8 vCPUs (AMD EPYC)."]}